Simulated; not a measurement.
{"formula": "C12H16K2N12O16Zn", "space_group": "C2/m", "property": "electronic permittivity and Born charges", "method": {"name": "HSE06 perturbation theory, with the ions held, on the structure from r²SCAN+rVV10", "program": "dft", "known_error": "In our tests of HSE06 on 19 crystals without moments, the electronic permittivity was typically 2% from the measured one, and at worst 35% too low, but no tested crystal was molecular or hydrogen-bonded."}, "notes": ["The indices and the reflectance, at normal incidence, hold well below the gap and above the vibrations, and the polarisability is by Clausius and Mossotti's relation. A single permittivity is a mean over directions, and the single index and the reflectance follow from the mean electronic permittivity. The principal indices are listed lowest first, and the birefringence is their spread.", "Tensors have x along a and y in the plane of a and b, and a Born tensor is that of the atom at its site's listed position, with a row for each direction of the field. An element's sites are numbered in the structure's order.", "The structure's stability wasn't tested in HSE06.", "The remaining notes are on the crystal's structure and ground state.", "The gap in r²SCAN+rVV10 is typically 20 to 30% too narrow, by our tests."], "structure": {"cell": {"a": 11.671, "b": 15.881, "c": 6.767, "beta": 117.34}, "sites": [["K", "4i", 0.3541, 0, 0.1302], ["Zn", "2a", 0, 0, 0], ["C", "4g", 0, 0.3153, 0], ["C", "4h", 0, 0.3179, 0.5], ["C", "8j", 0.1021, 0.1841, 0.5092], ["C", "8j", 0.1042, 0.1808, 0.0151], ["O", "4g", 0, 0.3924, 0], ["O", "4h", 0, 0.3949, 0.5], ["O", "4i", 0.0921, 0, 0.7892], ["O", "4i", 0.1777, 0, 0.2976], ["O", "8j", 0.1983, 0.1474, 0.516], ["O", "8j", 0.2026, 0.1459, 0.0296], ["N", "4g", 0, 0.1376, 0], ["N", "4h", 0, 0.1413, 0.5], ["N", "8j", 0.1011, 0.2709, 0.5109], ["N", "8j", 0.1011, 0.2681, 0.0128], ["H", "8j", 0.0625, 0.0493, 0.6906], ["H", "8j", 0.1787, 0.2996, 0.0134], ["H", "8j", 0.1783, 0.3027, 0.5101], ["H", "8j", 0.1865, 0.0498, 0.3898]], "relaxed_in": "r²SCAN+rVV10", "starting_structure": "a measured one from the Crystallography Open Database"}, "values": {"electronic_permittivity": 2.58, "refractive_index": 1.61, "principal_refractive_indices": [1.436, 1.655, 1.713], "birefringence": 0.277, "reflectance_below_the_gap": 0.054, "electronic_polarisability_Å3_per_formula_unit": 45.8, "electronic_permittivity_tensor": [[2.93, 0, -0.01], [0, 2.74, 0], [-0.01, 0, 2.06]], "born_charges_e": [{"site": "K", "mean": 1.37, "tensor": [[1.38, 0, 0.11], [0, 1.65, 0], [0.07, 0, 1.08]]}, {"site": "Zn", "mean": 2.21, "tensor": [[1.54, 0, -0.29], [0, 2.84, 0], [-0.19, 0, 2.25]]}, {"site": "C1", "mean": 1.85, "tensor": [[2.24, 0, 0.09], [0, 2.67, 0], [0.06, 0, 0.64]]}, {"site": "C2", "mean": 1.88, "tensor": [[2.26, 0, 0.07], [0, 2.75, 0], [-0.01, 0, 0.61]]}, {"site": "C3", "mean": 1.84, "tensor": [[3.03, -0.11, 0.04], [0.02, 1.88, 0], [-0.15, 0.04, 0.6]]}, {"site": "C4", "mean": 1.83, "tensor": [[3.03, -0.11, 0.13], [0.12, 1.83, 0.02], [0.11, 0, 0.63]]}, {"site": "O1", "mean": -1.24, "tensor": [[-0.99, 0, 0.02], [0, -2.16, 0], [0.04, 0, -0.58]]}, {"site": "O2", "mean": -1.25, "tensor": [[-0.88, 0, -0.11], [0, -2.19, 0], [-0.03, 0, -0.69]]}, {"site": "O3", "mean": -1.14, "tensor": [[-0.79, 0, 0.26], [0, -1.62, 0], [0.18, 0, -1.02]]}, {"site": "O4", "mean": -1.17, "tensor": [[-0.86, 0, -0.01], [0, -1.65, 0], [-0.06, 0, -1.0]]}, {"site": "O5", "mean": -1.5, "tensor": [[-2.52, 0.43, 0.04], [0.27, -1.25, -0.17], [0.11, -0.19, -0.74]]}, {"site": "O6", "mean": -1.43, "tensor": [[-2.57, 0.33, -0.06], [0.18, -1.01, 0.02], [-0.08, 0.03, -0.69]]}, {"site": "N1", "mean": -1.53, "tensor": [[-2.65, 0, -0.04], [0, -1.28, 0], [-0.06, 0, -0.65]]}, {"site": "N2", "mean": -1.59, "tensor": [[-2.61, 0, 0.08], [0, -1.33, 0], [0.06, 0, -0.84]]}, {"site": "N3", "mean": -1.26, "tensor": [[-1.66, 0.19, -0.04], [0.33, -1.68, 0.01], [0.03, -0.02, -0.43]]}, {"site": "N4", "mean": -1.24, "tensor": [[-1.63, 0.23, -0.04], [0.3, -1.63, 0.02], [-0.01, 0.04, -0.47]]}, {"site": "H1", "mean": 0.6, "tensor": [[0.23, 0.06, -0.1], [-0.04, 1.01, -0.39], [0, -0.35, 0.55]]}, {"site": "H2", "mean": 0.67, "tensor": [[1.34, 0.6, -0.05], [0.38, 0.28, 0], [-0.02, 0, 0.39]]}, {"site": "H3", "mean": 0.71, "tensor": [[1.43, 0.62, 0], [0.41, 0.29, 0.02], [0.02, 0.03, 0.39]]}, {"site": "H4", "mean": 0.65, "tensor": [[0.38, -0.23, -0.08], [-0.14, 1.13, 0.36], [-0.07, 0.34, 0.44]]}]}, "ground_state": {"method": "r²SCAN+rVV10", "program": "dft", "energy_above_hull_meV_per_atom": 0, "magnetic_order": "none"}, "run_times": {"this_property": ["HSE06 single point (59 atoms, 6 k-points): 27 s on 16 vCPUs (Intel Xeon).", "HSE06 DFPT permittivity and Born charges with their ground state (59 atoms, 6 k-points, further k-points of its own for the field's response): 3.1 min on 16 vCPUs (Intel Xeon).", "Together these used 57 vCPU-minutes."]}}